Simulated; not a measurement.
{"formula": "Mg2InWO6", "space_group": "P1", "property": "spontaneous polarisation and its reversal", "method": {"name": "r²SCAN+U (U = 3 eV on W), by the Berry phase along a path from a relaxed non-polar structure, at 0 K", "program": "The DFT code, with our own scripts for that structure, the path, the branch and the barrier", "known_error": "In our tests on 22 ferroelectric phases, the polarisation at 0 K was typically 28% from the one measured at finite temperature and usually too high, by half or more in all five with barriers under 5 meV per atom. At worst it was 6.6 times the measured one in SrBi₂Ta₂O₉ and 3.5 times in Sn₂P₂S₆, or 1.9 and 2.3 times other published values, which we took up only after seeing those misses. No measurement tests the barrier or the field."}, "notes": ["The polarisation by this route is the change from the reference, a non-polar structure halfway to the reversed crystal, on the one branch that the Berry phase follows over 10 points of a path from there to the crystal, which are interpolated and not relaxed. It is the charge that this route carries, and one that moves other atoms, or turns whole molecules, can give another size or the opposite sign.", "The components add as vectors along the cell's oblique axes, and so aren't projections.", "The shifts of the crystal's sites run from the reference to the crystal, and are measured from the mean of the O atoms.", "References were sought only in the crystal's primitive cell. An antipolar order that needs a larger cell wasn't tried, and could lie far lower, even below the crystal.", "The values leave out spin–orbit coupling.", "The remaining notes are on the crystal's structure and ground state.", "The gap in r²SCAN+U may be too narrow, but a U on Mo or W can also open a gap in a crystal that is really a metal.", "The magnetic orders were compared without spin–orbit coupling, which is strong on W, and can change which is lowest.", "r²SCAN+U can choose the wrong magnetic order, or give one to a crystal that really has none.", "A U can give moments to a compound with one d electron that really has none, as it does the metal SrVO₃, and VO₂, whose ions really pair."], "caution": "Some of these results are doubtful; see the notes after them.", "values": {"spontaneous_polarisation_μC_per_cm2": null, "switching_barrier_upper_bound_meV_per_atom": 92.3, "polar_well_depth_upper_bound_meV_per_atom": null, "ideal_switching_field_upper_bound_MV_per_cm": null, "polarisation_by_this_route_μC_per_cm2": 79.2, "its_components_along_the_axes_μC_per_cm2": {"a": -18.3, "b": -30.0, "c": 93.2}, "quanta_between_branches_μC_per_cm2": {"a": 74.5, "b": 75.0, "c": 80.0}, "shifts_along_the_polarisation_Å": {"Mg1": 0.2, "Mg2": 1.5, "In": 0.34, "W": 0.22, "O1": -0.05, "O2": 0.11, "O3": -0.13, "O4": 0.1, "O5": -0.13, "O6": 0.09}, "reference_band_gap_eV": 1.19, "reference_energy_above_the_crystal_meV_per_atom": null, "reference_structure": {"space_group": "P-1", "cell": {"a": 5.295, "b": 5.325, "c": 5.563, "alpha": 62.67, "beta": 62.13, "gamma": 60.33}, "sites": [["Mg", "2i", 0.2926, 0.2902, 0.1148], ["In", "1a", 0, 0, 0], ["W", "1h", 0.5, 0.5, 0.5], ["O", "2i", 0.1203, 0.4016, 0.7674], ["O", "2i", 0.2909, 0.877, 0.2342], ["O", "2i", 0.4127, 0.7048, 0.7546]]}}, "structure": {"cell": {"a": 5.197, "b": 5.23, "c": 5.577, "alpha": 62.21, "beta": 62.53, "gamma": 60.97}, "sites": [["Mg", "1a", 0, 0, 0], ["Mg", "1a", 0.5013, 0.4847, 0.5068], ["In", "1a", 0.2922, 0.2778, 0.1439], ["W", "1a", 0.7945, 0.7934, 0.6183], ["O", "1a", 0.0532, 0.706, 0.8118], ["O", "1a", 0.1832, 0.5998, 0.3284], ["O", "1a", 0.4066, 0.0739, 0.8097], ["O", "1a", 0.6056, 0.8716, 0.3378], ["O", "1a", 0.6928, 0.4071, 0.8166], ["O", "1a", 0.8797, 0.1851, 0.3257]], "relaxed_in": "r²SCAN+U (U = 3 eV on W)", "starting_structure": "a calculated one from the Alexandria database"}, "ground_state": {"method": "r²SCAN+U", "program": "dft", "energy_above_hull_meV_per_atom": 60, "magnetic_order": "ferromagnetic"}, "notes_on_the_results": {"notes": ["The polarisation is given as this route's and not as the crystal's, since the crystal nearly has a centre of symmetry but for the order of its elements. The route takes ions to other sites, and the crystal's own distortion may give far less.", "Relaxed with its symmetry held, the reference came out 46.8 meV per atom above the crystal. It is given with its own axes, origin and order of sites.", "The path has a hump, 48% of the way from the crystal to the reference. It may be far smaller or absent on a better path, and another route could be easier. Without the hump, the barrier would be the reference's own height.", "The ideal field, which is too unsure to be given as a value, came out as at most 63.6 MV/cm, from the path's steepest slope of the energy against the polarisation, with the whole crystal turning over at once. Real crystals switch at far lower fields, by moving the walls between domains, if they don't break down first.", "The path has a gap at every point that was calculated.", "With a U this crystal's electrons have several states, which weren't searched again in the reference. That could therefore lie lower, so its energy, the well's depth and the field aren't given as values. Where a reference slides back into the crystal, it is relaxed again from a symmetric filling of the orbitals, which can leave it tens of meV per atom too high.", "The remaining notes are on the crystal's structure and ground state.", "The lowest calculated mixture of competing phases rests on the fitted energy of W, with which that metal's compounds are usually off by 0.1 eV for each of its atoms, and seldom by over 0.3. Alloys and other metal-rich compounds of W are left out in r²SCAN+U, and one of them might lower the mixture."]}, "run_times": {"this_property": ["r²SCAN+U relaxation, 2 runs (10 atoms, spin-polarised): 26 s (7×7×7 k-mesh, 2 steps) and 36 s (100 k-points, 13 steps) on 16 vCPUs (Intel Xeon).", "r²SCAN+U single point with band energies, 2 runs (10 atoms, 7×7×7 k-mesh, spin-polarised): 21 s (bands at 23 k-points) and 24 s (bands at 263 k-points) on 16 vCPUs (Intel Xeon).", "r²SCAN+U single point with Berry-phase polarisation, 12 runs (10 atoms, 7×7×7 k-mesh, spin-polarised): 14 to 40 s each on 16 vCPUs (Intel Xeon), summing to 4.9 min.", "Together these used 1.8 vCPU-hours."]}}